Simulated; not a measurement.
{"formula": "Y2SiO5", "space_group": "Pnma", "property": "Seebeck coefficient against doping and temperature", "of": {"carriers": "holes"}, "method": {"name": "Boltzmann equation at a constant relaxation time, on HSE06's bands with spin–orbit coupling, as our own script fitted them to its levels and r²SCAN's", "program": "The DFT code and BoltzTraP2 26.3.1", "known_error": "In our only tests with gaps over 1 eV in r²SCAN, on three oxides and TiCoSb, whose gaps reach 2.2 eV, it fell short of all 14 measured coefficients, typically by a third. Our checks add no k-points between the lines that a note describes, so a value can occasionally be off by several times what they show, above all where many bands cross near an edge, as in a supercell."}, "notes": ["Each mass is that of one parabolic band with as many holes and the same conductivity or Seebeck coefficient.", "While one sign of carrier conducts, the coefficient depends on how the relaxation time changes with energy, and not on its length. The second set of values has scattering in proportion to the density of states, which in doped crystals missed measurements by more, nearly always falling short, and sometimes had the wrong sign.", "Doping only moves the Fermi level in the static crystal's bands, which is crude at 10²¹ per cm³. Phonon drag and polarons are left out, and whether the crystal can be so doped or so heated isn't calculated.", "The remaining notes are on the crystal's structure and ground state.", "The gap in r²SCAN is typically 20 to 30% too narrow, by our tests."], "caution": "Some of these results are doubtful; see the notes after them.", "structure": {"cell": {"a": 10.12, "b": 3.651, "c": 10.704}, "sites": [["Y", "4c", 0.0999, 0.25, 0.214], ["Y", "4c", 0.1395, 0.25, 0.5527], ["Si", "4c", 0.1827, 0.25, 0.8719], ["O", "4c", 0.0249, 0.25, 0.8436], ["O", "4c", 0.2228, 0.25, 0.0247], ["O", "4c", 0.2662, 0.25, 0.7342], ["O", "4c", 0.2772, 0.25, 0.3744], ["O", "4c", 0.4902, 0.25, 0.1055]], "relaxed_in": "r²SCAN", "starting_structure": "a calculated one from the Alexandria database"}, "values": {"net_doping_per_cm3": [1e+18, 1e+19, 1e+20, 1e+21], "seebeck_coefficient_microvolt_per_K": {"300 K": [753, 554, 357, 162], "600 K": [800, 601, 402, 201], "900 K": [818, 620, 421, 219]}, "seebeck_coefficient_with_scattering_by_density_of_states_microvolt_per_K": {"300 K": [748, 550, 355, 184], "600 K": [826, 627, 429, 231], "900 K": [846, 647, 449, 247]}, "seebeck_coefficient_by_axis_microvolt_per_K": {"a": {"300 K": [null, null, null, null], "600 K": [null, null, null, null], "900 K": [null, null, null, null]}, "b": {"300 K": [null, null, null, null], "600 K": [803, 605, 406, 205], "900 K": [822, 624, 425, 223]}, "c": {"300 K": [null, null, null, null], "600 K": [null, null, null, null], "900 K": [null, null, null, null]}}, "conductivity_over_relaxation_time_1e18_per_ohm_m_s": {"300 K": [0.0093, 0.093, 0.93, 8.8], "600 K": [0.0085, 0.085, 0.84, 8.2], "900 K": [0.008, 0.08, 0.79, 7.8]}, "conductivity_over_relaxation_time_by_axis_1e18_per_ohm_m_s": {"a": {"300 K": [null, null, null, null], "600 K": [null, null, null, null], "900 K": [null, null, null, null]}, "b": {"300 K": [null, null, null, null], "600 K": [0.02, 0.2, 2.0, 20], "900 K": [0.019, 0.19, 1.9, 19]}, "c": {"300 K": [null, null, null, null], "600 K": [null, null, null, null], "900 K": [null, null, null, null]}}, "fermi_level_below_the_valence_band_top_eV": {"300 K": [-0.17, -0.11, -0.05, 0.03], "600 K": [-0.38, -0.26, -0.14, -0.01], "900 K": [-0.6, -0.42, -0.24, -0.05]}, "conductivity_mass_in_electron_masses": {"300 K": [3.0, 3.0, 3.0, 3.2], "600 K": [3.3, 3.3, 3.3, 3.4], "900 K": [3.5, 3.5, 3.5, 3.6]}, "seebeck_mass_in_electron_masses": {"300 K": [7.5, 7.5, 7.4, 6.8], "600 K": [5.3, 5.3, 5.3, 4.9], "900 K": [4.1, 4.1, 4.1, 3.8]}, "highest_power_factor_over_relaxation_time_1e10_W_per_m_K2_s": {"300 K": 23, "600 K": 33, "900 K": 37}, "doping_at_that_power_factor_per_cm3": {"300 K": 9e+20, "600 K": 1e+21, "900 K": 1e+21}, "seebeck_coefficient_at_that_power_factor_microvolt_per_K": {"300 K": 175, "600 K": 201, "900 K": 219}, "gap_of_these_bands_eV": 6.06}, "ground_state": {"method": "r²SCAN", "program": "dft", "energy_above_hull_meV_per_atom": 80, "magnetic_order": "none"}, "notes_on_the_results": {"notes": ["The bands are r²SCAN's, corrected by a fit to HSE06's own levels at 38 k-points. Near the edges the fit misses a point that is left out of it by about 2 meV, on average.", "The bands have a gap of 6.06 eV, against a gap of 5.01 eV in r²SCAN with spin–orbit coupling.", "Within 0.3 eV of their top, the valence bands have maxima at a point near k = (0.06, 0.43, 0) (2 valleys) and at a point near k = (0.5, 0.43, 0) (2 valleys, 0.02 eV lower). Here k is in the reciprocal axes of the conventional cell. Valleys with a barrier of under 15 meV between them count as one. Where two bands cross, the interpolation can make the crossing look like a valley.", "The sums count the calculated bands' states within 1.2 eV of the band edges, with BoltzTraP2's limit on the Fermi function's argument (fd._FD_XMAX) set to 60. For the second set, our script finds the mean squared velocity at each energy in bins of 0.005 meV, on up to eight randomly shifted k-meshes.", "BoltzTraP2 interpolated the bands from 603 k-points that symmetry leaves distinct, and misses further points near the edges by about 1 meV. The crystal's lattice planes lie up to 10.7 Å apart, so each k-point near a band edge was put on a line of 16 across the zone, at right angles to those planes. As a check, the sums were repeated with lines of half as many, and with a Fourier series that is smoother from one line to the next, each time with other random shifts. That changes the given tables of Seebeck coefficients and conductivities by 5% or less, with a coefficient's size taken as at least 86 μV/K and at most 500. Any that it changes by over 5%, or doesn't give, is null, as is an axis's coefficient wherever its conductivity is. So is any mass or power factor that rests on one, or itself changes by over 10%, or whose best doping isn't settled. The values along an axis are null wherever it conducts under 2% as well as the best, since the fit's errors of a few meV can exceed the bands' own dispersion along it.", "The values without an axis are for grains of all orientations side by side. It can conduct under 5% as well along a as it does at best, so the coefficient there is of little use.", "The highest power factor is sought among the dopings of 10¹⁷ to 10²¹ per cm³ that give the coefficient the carriers' own sign, and leave the Fermi level within 0.5 eV of the gap. At 600 and 900 K it is still rising at one of those limits.", "The remaining notes are on the crystal's structure and ground state.", "The crystal lies 80 meV per atom above another structure of this formula, a measured one (COD 1542007) in space group C2/c."]}, "run_times": {"this_property": ["r²SCAN+SOC single point with band energies, 7 runs (32 atoms, 32 k-points): from 34 s (bands at 8 k-points) to 3.0 min (bands at 53 k-points) on 16 vCPUs (Intel Xeon), summing to 8.0 min.", "Gaussian-process model of a hybrid's correction to the bands, 3 runs: 1 to 2 s each on 4 vCPUs (AMD EPYC), summing to 4 s.", "HSE06+SOC single point with band energies, 5 runs (32 atoms, 12 k-points, bands at 6 k-points, light settings): 1.9 to 2.9 min each on 32 vCPUs (Intel Xeon), summing to 11 min.", "r²SCAN+SOC single point with band energies, 7 runs (32 atoms, 32 k-points): from 66 s to 5.3 min (both of those: bands at 66 k-points) on 16 vCPUs (Intel Xeon), summing to 19 min.", "BoltzTraP2, band interpolation and Boltzmann transport, 3 runs (32 atoms, 20 bands): from 24 s (326 irreducible k-points) to 38 s (603 irreducible k-points) on 4 vCPUs (AMD EPYC), summing to 94 s.", "BoltzTraP2, band interpolation and search for valleys (32 atoms, 20 bands, 148 irreducible k-points): 4 s on 4 vCPUs (AMD EPYC).", "Together these used 13 vCPU-hours."]}}